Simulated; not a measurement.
{"series": "Ions by the loss of H from fluorinated alcohols, in the gas", "what_changes": "the fluoroalkyl group", "about": "These values are gathered from the members' own records, and the series may have further members that aren't given here. A pair of members is compared in the methods that have both. The methods disagree on it if two put it in opposite orders, each by more than any stated margin, and it's otherwise too close to tell if one is within that margin. Signs are counted likewise. A percentage is null where the mean size is within the margin. Agreement between methods doesn't show that they're right.", "quantities": [{"quantity": "the threshold at 0 K of dissociative attachment, with the electron on what is lost, in eV", "methods_and_checks": ["A threshold is the least energy that an electron has to bring for the parts at rest, with no barrier or resonance calculated, and a negative one means that the step gives out energy. Single points in PySCF, in a triple-zeta basis with diffuse functions (quadruple zeta for CCSD(T)), on ωB97X-D3(BJ) structures, with a shared spin–orbit shift and, unless the value is vertical, zero-point energy. A member may never have been made. Each ion has the lowest form that any start reached. Other isomers weren't searched for, and may lie lower. Thresholds of attachment aren't checked against measurements."], "members": [{"member": "e⁻ + CF3OH → CF3O + H⁻", "ωB97M-V": 4.24, "PBE0-D3(BJ)": 4.27, "r²SCAN-D4": 4.13, "B2GP-PLYP-D3(BJ)": 4.45, "CCSD(T)": 4.35}, {"member": "e⁻ + CF3CH2OH → CF3CHOH + H⁻", "ωB97M-V": 3.28, "PBE0-D3(BJ)": 3.3, "r²SCAN-D4": 3.15, "B2GP-PLYP-D3(BJ)": 3.48, "CCSD(T)": 3.39}, {"member": "e⁻ + CF3CH2OH → OCH2CF3 + H⁻", "ωB97M-V": 3.7, "PBE0-D3(BJ)": 3.73, "r²SCAN-D4": 3.59, "B2GP-PLYP-D3(BJ)": 3.93, "CCSD(T)": 3.83}, {"member": "e⁻ + C2F5CH2OH → CF3CF2CH2O + H⁻", "ωB97M-V": 3.71, "PBE0-D3(BJ)": 3.73, "r²SCAN-D4": 3.59, "B2GP-PLYP-D3(BJ)": 3.94, "CCSD(T)": 3.84}, {"member": "e⁻ + C2F5CH2OH → CF3CF2CHOH + H⁻", "ωB97M-V": 3.23, "PBE0-D3(BJ)": 3.24, "r²SCAN-D4": 3.09, "B2GP-PLYP-D3(BJ)": 3.43, "CCSD(T)": 3.34}, {"member": "e⁻ + (CF3)2CHOH → (CF3)2COH + H⁻", "ωB97M-V": 3.28, "PBE0-D3(BJ)": 3.28, "r²SCAN-D4": 3.14, "B2GP-PLYP-D3(BJ)": 3.48, "CCSD(T)": 3.41}, {"member": "e⁻ + (CF3)2CHOH → CF3CH(O)CF3 + H⁻", "ωB97M-V": 3.86, "PBE0-D3(BJ)": 3.88, "r²SCAN-D4": 3.74, "B2GP-PLYP-D3(BJ)": 4.09, "CCSD(T)": 3.99}], "agreement": {"margin": 0.05, "all methods": {"on_each_member's_sign": {"agree": 7, "disagree": 0}, "on_each_pair's_order": {"agree": 17, "disagree": 0, "too_close_to_tell": 4}}, "PBE0-D3(BJ) against ωB97M-V": {"on_each_member's_sign": {"agree": 7, "disagree": 0}, "on_each_pair's_order": {"agree": 17, "disagree": 0, "too_close_to_tell": 4}, "mean_difference": 0.0186, "mean_absolute_difference_as_percent_of_the_mean_size": 0.5, "mean_absolute_difference_in_changes_between_members_as_percent_of_their_mean_size": 2.8}, "r²SCAN-D4 against ωB97M-V": {"on_each_member's_sign": {"agree": 7, "disagree": 0}, "on_each_pair's_order": {"agree": 17, "disagree": 0, "too_close_to_tell": 4}, "mean_difference": -0.124, "mean_absolute_difference_as_percent_of_the_mean_size": 3.4, "mean_absolute_difference_in_changes_between_members_as_percent_of_their_mean_size": 3.5}, "B2GP-PLYP-D3(BJ) against ωB97M-V": {"on_each_member's_sign": {"agree": 7, "disagree": 0}, "on_each_pair's_order": {"agree": 17, "disagree": 0, "too_close_to_tell": 4}, "mean_difference": 0.214, "mean_absolute_difference_as_percent_of_the_mean_size": 5.9, "mean_absolute_difference_in_changes_between_members_as_percent_of_their_mean_size": 3.9}, "CCSD(T) against ωB97M-V": {"on_each_member's_sign": {"agree": 7, "disagree": 0}, "on_each_pair's_order": {"agree": 17, "disagree": 0, "too_close_to_tell": 4}, "mean_difference": 0.121, "mean_absolute_difference_as_percent_of_the_mean_size": 3.4, "mean_absolute_difference_in_changes_between_members_as_percent_of_their_mean_size": 2.6}}}, {"quantity": "the threshold at 0 K of dissociative ionisation, in eV", "methods_and_checks": ["A threshold is the least energy that an electron has to bring for the parts at rest, with no barrier or resonance calculated, and a negative one means that the step gives out energy. Single points in PySCF, in a triple-zeta basis with diffuse functions (quadruple zeta for CCSD(T)), on ωB97X-D3(BJ) structures, with a shared spin–orbit shift and, unless the value is vertical, zero-point energy. A member may never have been made. Each ion has the lowest form that any start reached. Other isomers weren't searched for, and may lie lower. The check that follows covers only the members that are marked as within it. On 16 measured thresholds of dissociative ionisation (of halomethanes, three hydrides and three carbonyls), ωB97M-V is off by a mean of 0.25 eV (2.1%), which passes the limit of 3% that was set beforehand, as do its trends."], "members": [{"member": "e⁻ + CF3OH → CF3O⁺ (much stretched) + H + 2 e⁻", "note": "CF3O⁺ has 1 stretched or broken C–O bond (2.03 Å). Without the long bond, its pieces are CF3 (Hirshfeld charge +0.72) and O (Hirshfeld charge +0.28). DFT tends to favour such a sharing of the charge falsely.", "ωB97M-V": 17.78, "PBE0-D3(BJ)": 17.61, "r²SCAN-D4": 17.54, "B2GP-PLYP-D3(BJ)": 17.71, "CCSD(T)": 17.89}, {"member": "e⁻ + CF3CH2OH → CF3CHOH⁺ + H + 2 e⁻", "note": "It's within the check.", "ωB97M-V": 12.2, "CCSD(T)": 12.29}, {"member": "e⁻ + CF3CH2OH → OCH2CF3⁺ (rearranged) + H + 2 e⁻", "note": "OCH2CF3⁺ has 1 stretched or broken C–C bond (2.43 Å) and 1 new O–C contact at a bonding distance (1.54 Å). So this value isn't comparable with an intact ion's.", "ωB97M-V": 12.25, "PBE0-D3(BJ)": 12.26, "r²SCAN-D4": 12.22, "B2GP-PLYP-D3(BJ)": 12.24, "CCSD(T)": 12.34}, {"member": "e⁻ + C2F5CH2OH → CF3CF2CH2O⁺ (rearranged) + H + 2 e⁻", "note": "CF3CF2CH2O⁺ has 1 stretched or broken C–C bond (2.41 Å) and 1 new O–C contact at a bonding distance (1.52 Å). So this value isn't comparable with an intact ion's."}, {"member": "e⁻ + C2F5CH2OH → CF3CF2CHOH⁺ + H + 2 e⁻", "note": "It's within the check.", "ωB97M-V": 12.11, "PBE0-D3(BJ)": 12.08, "r²SCAN-D4": 12.07, "B2GP-PLYP-D3(BJ)": 12.12}, {"member": "e⁻ + (CF3)2CHOH → (CF3)2COH⁺ + H + 2 e⁻", "note": "It's within the check.", "ωB97M-V": 12.72, "PBE0-D3(BJ)": 12.65, "r²SCAN-D4": 12.62, "B2GP-PLYP-D3(BJ)": 12.74, "CCSD(T)": 12.84}, {"member": "e⁻ + (CF3)2CHOH → CF3CH(O)CF3⁺ (rearranged) + H + 2 e⁻", "note": "CF3CH(O)CF3⁺ has 1 stretched or broken C–H bond (1.88 Å) and 1 new O–H contact at a bonding distance (0.99 Å). So this value isn't comparable with an intact ion's.", "ωB97M-V": 12.72, "PBE0-D3(BJ)": 12.65, "r²SCAN-D4": 12.62, "B2GP-PLYP-D3(BJ)": 12.74, "CCSD(T)": 12.84}]}, {"quantity": "the threshold at 0 K of dissociative attachment, with the electron on what remains, in eV", "methods_and_checks": ["A threshold is the least energy that an electron has to bring for the parts at rest, with no barrier or resonance calculated, and a negative one means that the step gives out energy. Single points in PySCF, in a triple-zeta basis with diffuse functions (quadruple zeta for CCSD(T)), on ωB97X-D3(BJ) structures, with a shared spin–orbit shift and, unless the value is vertical, zero-point energy. A member may never have been made. Each ion has the lowest form that any start reached. Other isomers weren't searched for, and may lie lower. Thresholds of attachment aren't checked against measurements."], "members": [{"member": "e⁻ + CF3OH → CF3O⁻ + H", "ωB97M-V": 0.56, "PBE0-D3(BJ)": 0.54, "r²SCAN-D4": 0.45, "B2GP-PLYP-D3(BJ)": 0.47, "CCSD(T)": 0.59}, {"member": "e⁻ + CF3CH2OH → CF3CHOH⁻ (rearranged) + H", "note": "CF3CHOH⁻ has 1 stretched or broken O–H bond (1.36 Å), 1 stretched or broken C–F bond (3.69 Å) and 1 new F–H contact at a bonding distance (1.04 Å). Without the long bonds, its pieces are C2HF2O (Hirshfeld charge -0.70) and FH (Hirshfeld charge -0.30). So this value isn't comparable with an intact ion's.", "ωB97M-V": 1.71, "PBE0-D3(BJ)": 1.6, "r²SCAN-D4": 1.57, "B2GP-PLYP-D3(BJ)": 1.57, "CCSD(T)": 1.7}, {"member": "e⁻ + CF3CH2OH → OCH2CF3⁻ + H", "ωB97M-V": 2.01, "PBE0-D3(BJ)": 1.98, "r²SCAN-D4": 1.91, "B2GP-PLYP-D3(BJ)": 1.95, "CCSD(T)": 2.02}, {"member": "e⁻ + C2F5CH2OH → CF3CF2CH2O⁻ + H", "ωB97M-V": 1.86, "PBE0-D3(BJ)": 1.83, "r²SCAN-D4": 1.75, "B2GP-PLYP-D3(BJ)": 1.8, "CCSD(T)": 1.87}, {"member": "e⁻ + C2F5CH2OH → CF3CF2CHOH⁻ (rearranged) + H", "note": "CF3CF2CHOH⁻ has 1 stretched or broken O–H bond (1.37 Å), 1 stretched or broken C–F bond (4.45 Å) and 1 new F–H contact at a bonding distance (1.03 Å). Without the long bonds, its pieces are C3HF4O (Hirshfeld charge -0.72) and FH (Hirshfeld charge -0.28). So this value isn't comparable with an intact ion's.", "ωB97M-V": 0.44, "PBE0-D3(BJ)": 0.31, "r²SCAN-D4": 0.26, "B2GP-PLYP-D3(BJ)": 0.27, "CCSD(T)": 0.45}, {"member": "e⁻ + (CF3)2CHOH → (CF3)2COH⁻ + H", "ωB97M-V": 1.94, "PBE0-D3(BJ)": 1.97, "r²SCAN-D4": 1.92, "B2GP-PLYP-D3(BJ)": 1.95, "CCSD(T)": 2.03}, {"member": "e⁻ + (CF3)2CHOH → CF3CH(O)CF3⁻ + H", "ωB97M-V": 1.31, "PBE0-D3(BJ)": 1.29, "r²SCAN-D4": 1.21, "B2GP-PLYP-D3(BJ)": 1.23, "CCSD(T)": 1.31}], "agreement": {"margin": 0.05, "all methods": {"on_each_member's_sign": {"agree": 7, "disagree": 0}, "on_each_pair's_order": {"agree": 20, "disagree": 0, "too_close_to_tell": 1}}, "PBE0-D3(BJ) against ωB97M-V": {"on_each_member's_sign": {"agree": 7, "disagree": 0}, "on_each_pair's_order": {"agree": 20, "disagree": 0, "too_close_to_tell": 1}, "mean_difference": -0.0443, "mean_absolute_difference_as_percent_of_the_mean_size": 3.8, "mean_absolute_difference_in_changes_between_members_as_percent_of_their_mean_size": 8.4}, "r²SCAN-D4 against ωB97M-V": {"on_each_member's_sign": {"agree": 7, "disagree": 0}, "on_each_pair's_order": {"agree": 20, "disagree": 0, "too_close_to_tell": 1}, "mean_difference": -0.109, "mean_absolute_difference_as_percent_of_the_mean_size": 7.7, "mean_absolute_difference_in_changes_between_members_as_percent_of_their_mean_size": 7.1}, "B2GP-PLYP-D3(BJ) against ωB97M-V": {"on_each_member's_sign": {"agree": 7, "disagree": 0}, "on_each_pair's_order": {"agree": 20, "disagree": 0, "too_close_to_tell": 1}, "mean_difference": -0.0843, "mean_absolute_difference_as_percent_of_the_mean_size": 6.2, "mean_absolute_difference_in_changes_between_members_as_percent_of_their_mean_size": 9.1}, "CCSD(T) against ωB97M-V": {"on_each_member's_sign": {"agree": 7, "disagree": 0}, "on_each_pair's_order": {"agree": 20, "disagree": 0, "too_close_to_tell": 1}, "mean_difference": 0.02, "mean_absolute_difference_as_percent_of_the_mean_size": 1.6, "mean_absolute_difference_in_changes_between_members_as_percent_of_their_mean_size": 4.5}}}]}